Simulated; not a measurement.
{"formula": "V2Pd8Au", "space_group": "C2/m", "property": "Bader charges", "method": {"name": "r²SCAN, with Bader's analysis of the density", "program": "our DFT code", "known_error": "In our tests on over 100 crystals, our DFT code's and VASP's mean charges of an element differed by 0.01 e in the median, and by about 0.3 e at most, in perchlorates, where our DFT code's match a calculation with all the electrons."}, "notes": ["Sites are numbered by element in the order of the structure's list, and are given only where an element's atoms differ by 0.05 e or more.", "A Bader charge is not an oxidation state: in a salt it's usually smaller, and in an alloy it also counts how the atoms share the space.", "Our own script averages the atoms' charges, and gives any maximum of the density on a bond between two like atoms of a non-metal or metalloid to those atoms.", "Electrons between the atoms, as in an electride, count as an atom's unless the density has a maximum there.", "The values leave out spin–orbit coupling.", "The remaining notes are on the crystal's structure and ground state.", "r²SCAN can give a metal moments that are too large, or that the real one lacks, and can choose the wrong order."], "caution": "The crystal's structure or ground state is in some doubt; see the notes after the results.", "structure": {"cell": {"a": 13.977, "b": 3.933, "c": 6.199, "beta": 105.75}, "sites": [["V", "4i", 0.2746, 0, 0.3545], ["Pd", "4i", 0.0992, 0, 0.4623], ["Pd", "4i", 0.1832, 0, 0.914], ["Pd", "4i", 0.3545, 0, 0.7958], ["Pd", "4i", 0.4514, 0, 0.2756], ["Au", "2a", 0, 0, 0]], "relaxed_in": "r²SCAN", "starting_structure": "a calculated one from the Alexandria database"}, "values": {"mean_charges_e": {"V": 1.23, "Pd": -0.28, "Au": -0.22}, "charges_of_unlike_sites_e": {"Pd1": -0.34, "Pd2": -0.28, "Pd3": -0.36, "Pd4": -0.14}, "mean_basin_volumes_Å3": {"V": 10.0, "Pd": 15.8, "Au": 17.6}}, "ground_state": {"method": "r²SCAN", "program": "our DFT code", "energy_above_hull_meV_per_atom": 16, "magnetic_order": "antiferromagnetic", "kind_of_order_is_decided_in_this_method": false}, "notes_on_the_results": {"notes": ["The remaining notes are on the crystal's structure and ground state.", "The magnetic order is undecided, since the lowest states are too close to rank with confidence."]}, "run_times": {"this_property": ["Our DFT code, r²SCAN single point with Bader charges (22 atoms, 320 k-points, spin-polarised): 3.3 min on 16 vCPUs (Intel Xeon)."]}}